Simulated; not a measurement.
{"material": "amorphous TiO₂ on 3C-SiC", "family": "amorphous insulators on silicon, germanium and other cubic channels", "design": {"channel": "3C-SiC", "host": "Ti", "guest": null, "share": 0.4, "nitrogen": 0}, "what": "one periodic stack of amorphous TiO₂ and 3C-SiC(001), with two interfaces", "formula": "Ti28C60O76Si70", "method": "A stack is periodic, with two abrupt interfaces on 3C-SiC(001), and has no native oxide, interlayer, hydrogen or fixed charge. Both of the channel's faces end in Si. The insulator has just enough extra anions to take the electrons of the faces' cut bonds. The insulator was melted and quenched between the faces by the learned potential PET-MAD, with every mass set to 25 u, under restraints that keep the channel whole, its back bonds free of anions, the anions apart and the film unpolarised. Then r²SCAN relaxed it for up to about eight steps at one k-point, with the channel's inner planes held, and lined up the two sides by the potentials at their atoms. The insulator's edges are medians over 6 cells of the glass alone, which PET-MAD quenched and r²SCAN relaxed. They are from PBE0 with 1/ε∞ of exact exchange, in one snapshot of PET-MAD's zero-point and 300 K vibrations. The channel's edges are HSE06's at r²SCAN's lattice, with the valence edge raised as spin–orbit coupling raises r²SCAN's. The code is our DFT code, but for the channel's lattice and spin–orbit shift and the glass's ε∞, which are VASP's.", "check_against_measurements": {"summary": "This method failed its check, against internal photoemission from one group on 12 channels and photoemission from seven groups on silicon. Between channels, a change in the insulator's conduction edge over the channel's valence edge was 0.68 eV off (root mean square), where 0.5 was allowed and predicting no change gives 0.70. A change of insulator was 0.69 eV off for electrons, against 0.64, and 0.87 for holes, against 0.92. Without silica, both were about twice as far off as predicting no change. Against internal photoemission, the conduction edges of insulators other than silica lay 0.5 eV too low on silicon, on average, and 0.5 eV too high on germanium. Barriers for holes were 0.7 eV too high on average, and Al₂O₃'s and HfO₂'s on silicon 0.9 to 2.3 eV too high. Nine of the alloy channels weren't compared, SiGe among them. The channel's gap, which the barrier for electrons subtracts, is unchecked, as are the density, the permittivity and the bonds.", "properties": {}}, "caveats": ["The potential feels no long-range field, and it sets where the ions near the interface end up, and so the interface's dipole. Melting eight pairs again in r²SCAN moved their mean barriers by up to 0.7 eV, and the standard errors leave that out.", "A stack has a gap if r²SCAN gives it over 0.3 eV at its one k-point. The others are averaged in, and the mean is unsound if they are the majority.", "By our own rule, a cell is partly crystallised if its cations' strongest Bragg peak is over half a perfect crystal's. Glassy ones have 0.15 to 0.4 of it, and some lie between.", "The hybrid's gaps of these glasses can miss those of real films by about 2 eV either way. Silica's is 9.9 eV against a measured 8.9 (Afanas'ev and Stesmans, 2000)."], "this_stack": {"electron_barrier_ev": 0.158, "hole_barrier_ev": 2.282, "r2scan_gap_at_one_k_point_ev": 1.131}, "mean_of_all_stacks": {"electron_barrier_ev": 0.637, "hole_barrier_ev": 1.802, "percent_with_a_gap": 90.0}, "partly_crystallised": false, "strongest_bragg_peak_of_the_cations": 0.255, "mean_atom_of_the_channel_faces": {"bonds_to_insulator_anions": 2.15, "bonds_to_insulator_cations": 0.05, "bonds_along_the_face": 0.0, "share_with_under_four_bonds": 0.0}, "largest_force_left_ev_angstrom": 0.26, "quench_ps": 14.1, "structure_from_learned_potential": {"lattice_angstrom": [[8.708, 4.354, 0.0], [-4.354, 8.708, 0.0], [0.0, 0.0, 31.218]], "sites_fractional": [["Si", 0.9946, 0.0021, 0.416], ["Si", 0.2771, 0.0877, 0.4179], ["Si", 0.1809, 0.3843, 0.4202], ["Si", 0.5223, 0.5154, 0.4198], ["Si", 0.383, 0.7915, 0.4148], ["Si", 0.6854, 0.9074, 0.4325], ["Si", 0.6185, 0.1964, 0.4308], ["Si", 0.8997, 0.3017, 0.4132], ["Si", 0.8146, 0.6079, 0.4153], ["Si", 0.0983, 0.699, 0.4169], ["C", 0.2454, 0.2451, 0.384], ["C", 0.3424, 0.9476, 0.3828], ["C", 0.4505, 0.6484, 0.3815], ["C", 0.5497, 0.3509, 0.3882], ["C", 0.6455, 0.0498, 0.387], ["C", 0.7494, 0.7587, 0.3862], ["C", 0.8521, 0.4539, 0.3811], ["C", 0.9474, 0.1493, 0.3808], ["C", 0.0463, 0.849, 0.3829], ["C", 0.1533, 0.5444, 0.3853], ["Si", 0.0983, 0.1987, 0.3475], ["Si", 0.1961, 0.8987, 0.3477], ["Si", 0.3015, 0.5958, 0.3486], ["Si", 0.4016, 0.2997, 0.3512], ["Si", 0.5003, 0.0013, 0.3506], ["Si", 0.6026, 0.7039, 0.3493], ["Si", 0.6969, 0.3997, 0.3493], ["Si", 0.792, 0.0973, 0.3496], ["Si", 0.8951, 0.8021, 0.3492], ["Si", 0.0024, 0.5001, 0.3479], ["C", 0.15, 0.05, 0.3138], ["C", 0.45, 0.15, 0.3138], ["C", 0.35, 0.45, 0.3138], ["C", 0.65, 0.55, 0.3138], ["C", 0.55, 0.85, 0.3138], ["C", 0.85, 0.95, 0.3138], ["C", 0.75, 0.25, 0.3138], ["C", 0.05, 0.35, 0.3138], ["C", 0.95, 0.65, 0.3138], ["C", 0.25, 0.75, 0.3138], ["Si", 0.0, 0.0, 0.2789], ["Si", 0.3, 0.1, 0.2789], ["Si", 0.2, 0.4, 0.2789], ["Si", 0.5, 0.5, 0.2789], ["Si", 0.4, 0.8, 0.2789], ["Si", 0.7, 0.9, 0.2789], ["Si", 0.6, 0.2, 0.2789], ["Si", 0.9, 0.3, 0.2789], ["Si", 0.8, 0.6, 0.2789], ["Si", 0.1, 0.7, 0.2789], ["C", 0.25, 0.25, 0.2441], ["C", 0.35, 0.95, 0.2441], ["C", 0.45, 0.65, 0.2441], ["C", 0.55, 0.35, 0.2441], ["C", 0.65, 0.05, 0.2441], ["C", 0.75, 0.75, 0.2441], ["C", 0.85, 0.45, 0.2441], ["C", 0.95, 0.15, 0.2441], ["C", 0.05, 0.85, 0.2441], ["C", 0.15, 0.55, 0.2441], ["Si", 0.1, 0.2, 0.2092], ["Si", 0.2, 0.9, 0.2092], ["Si", 0.3, 0.6, 0.2092], ["Si", 0.4, 0.3, 0.2092], ["Si", 0.5, 1.0, 0.2092], ["Si", 0.6, 0.7, 0.2092], ["Si", 0.7, 0.4, 0.2092], ["Si", 0.8, 0.1, 0.2092], ["Si", 0.9, 0.8, 0.2092], ["Si", 1.0, 0.5, 0.2092], ["C", 0.15, 0.05, 0.1743], ["C", 0.45, 0.15, 0.1743], ["C", 0.35, 0.45, 0.1743], ["C", 0.65, 0.55, 0.1743], ["C", 0.55, 0.85, 0.1743], ["C", 0.85, 0.95, 0.1743], ["C", 0.75, 0.25, 0.1743], ["C", 0.05, 0.35, 0.1743], ["C", 0.95, 0.65, 0.1743], ["C", 0.25, 0.75, 0.1743], ["Si", 0.0, 0.0, 0.1395], ["Si", 0.3, 0.1, 0.1395], ["Si", 0.2, 0.4, 0.1395], ["Si", 0.5, 0.5, 0.1395], ["Si", 0.4, 0.8, 0.1395], ["Si", 0.7, 0.9, 0.1395], ["Si", 0.6, 0.2, 0.1395], ["Si", 0.9, 0.3, 0.1395], ["Si", 0.8, 0.6, 0.1395], ["Si", 0.1, 0.7, 0.1395], ["C", 0.25, 0.25, 0.1046], ["C", 0.35, 0.95, 0.1046], ["C", 0.45, 0.65, 0.1046], ["C", 0.55, 0.35, 0.1046], ["C", 0.65, 0.05, 0.1046], ["C", 0.75, 0.75, 0.1046], ["C", 0.85, 0.45, 0.1046], ["C", 0.95, 0.15, 0.1046], ["C", 0.05, 0.85, 0.1046], ["C", 0.15, 0.55, 0.1046], ["Si", 0.0958, 0.1965, 0.0679], ["Si", 0.1999, 0.8976, 0.0695], ["Si", 0.3016, 0.5972, 0.0705], ["Si", 0.4, 0.2991, 0.07], ["Si", 0.4995, 0.0014, 0.0701], ["Si", 0.5981, 0.7036, 0.0706], ["Si", 0.6985, 0.404, 0.0703], ["Si", 0.8035, 0.1037, 0.0683], ["Si", 0.9011, 0.8031, 0.0704], ["Si", 0.999, 0.499, 0.0704], ["C", 0.1469, 0.0434, 0.0321], ["C", 0.4496, 0.1502, 0.0347], ["C", 0.35, 0.4476, 0.0352], ["C", 0.6468, 0.5562, 0.0361], ["C", 0.5496, 0.8532, 0.0353], ["C", 0.8551, 0.9524, 0.0328], ["C", 0.7495, 0.2582, 0.0342], ["C", 0.044, 0.349, 0.0328], ["C", 0.9504, 0.6515, 0.0374], ["C", 0.2531, 0.7449, 0.0359], ["Si", 0.0104, 0.9656, 0.9945], ["Si", 0.3007, 0.0961, 0.0007], ["Si", 0.2012, 0.3925, 0.0013], ["Si", 0.4998, 0.502, 0.0017], ["Si", 0.4005, 0.7988, 0.0015], ["Si", 0.6982, 0.909, 0.0017], ["Si", 0.5993, 0.2051, 0.0012], ["Si", 0.8826, 0.3381, 0.9979], ["Si", 0.7942, 0.6225, 0.004], ["Si", 0.1057, 0.6806, 0.0035], ["O", 0.4563, 0.352, 0.5418], ["O", 0.5468, 0.2935, 0.4724], ["Ti", 0.8863, 0.029, 0.753], ["Ti", 0.2437, 0.7144, 0.538], ["O", 0.425, 0.7467, 0.5283], ["Ti", 0.5096, 0.3557, 0.5978], ["O", 0.2504, 0.2454, 0.9769], ["O", 0.3744, 0.526, 0.7024], ["O", 0.9531, 0.6699, 0.6526], ["O", 0.879, 0.1098, 0.698], ["O", 0.5267, 0.8181, 0.7325], ["O", 0.9205, 0.6671, 0.5545], ["O", 0.7989, 0.9027, 0.6424], ["O", 0.9569, 0.6482, 0.4431], ["Ti", 0.9959, 0.7363, 0.7096], ["O", 0.9865, 0.0303, 0.9476], ["O", 0.0852, 0.1374, 0.6167], ["O", 0.2432, 0.1652, 0.5398], ["O", 0.3706, 0.6052, 0.7806], ["O", 0.8416, 0.4892, 0.9772], ["O", 0.0608, 0.814, 0.9762], ["Ti", 0.5085, 0.6371, 0.7384], ["O", 0.6247, 0.6138, 0.6851], ["Ti", 0.3592, 0.2532, 0.4982], ["Ti", 0.2847, 0.1509, 0.6194], ["O", 0.4444, 0.5665, 0.4632], ["O", 0.2206, 0.6942, 0.5964], ["O", 0.7241, 0.6463, 0.6129], ["Ti", 0.9139, 0.1536, 0.9089], ["O", 0.108, 0.4313, 0.789], ["Ti", 0.241, 0.5138, 0.7542], ["O", 0.4685, 0.5425, 0.6071], ["O", 0.6437, 0.56, 0.5254], ["O", 0.5366, 0.2429, 0.8153], ["O", 0.6888, 0.3628, 0.5815], ["Ti", 0.8624, 0.2502, 0.5682], ["Ti", 0.8058, 0.5589, 0.664], ["O", 0.7599, 0.1339, 0.8753], ["O", 0.2447, 0.201, 0.8216], ["O", 0.2719, 0.3711, 0.4638], ["Ti", 0.7734, 0.0117, 0.5094], ["O", 0.1422, 0.6553, 0.7296], ["Ti", 0.3825, 0.1978, 0.7845], ["Ti", 0.0704, 0.2676, 0.8163], ["O", 0.991, 0.3836, 0.581], ["O", 0.5498, 0.3539, 0.9772], ["Ti", 0.5492, 0.6781, 0.633], ["O", 0.0316, 0.3473, 0.4417], ["Ti", 0.9508, 0.0217, 0.6452], ["O", 0.9479, 0.097, 0.5357], ["O", 0.7404, 0.9168, 0.5627], ["O", 0.8686, 0.9697, 0.4483], ["Ti", 0.2002, 0.8351, 0.6329], ["Ti", 0.7303, 0.2334, 0.6796], ["Ti", 0.7843, 0.4527, 0.7626], ["O", 0.6021, 0.0583, 0.6761], ["Ti", 0.9862, 0.5055, 0.5372], ["O", 0.6501, 0.0566, 0.9772], ["Ti", 0.4502, 0.9648, 0.7029], ["O", 0.4504, 0.6503, 0.9773], ["O", 0.7465, 0.763, 0.9772], ["O", 0.3128, 0.342, 0.6278], ["O", 0.3293, 0.1322, 0.6747], ["O", 0.7363, 0.056, 0.7855], ["O", 0.4905, 0.1456, 0.6012], ["O", 0.0148, 0.8973, 0.5977], ["O", 0.3783, 0.1135, 0.4577], ["O", 0.132, 0.0485, 0.442], ["Ti", 0.6546, 0.3778, 0.5173], ["O", 0.8774, 0.2632, 0.9525], ["O", 0.7973, 0.1479, 0.6187], ["O", 0.8352, 0.3447, 0.8101], ["O", 0.8302, 0.3784, 0.6593], ["O", 0.2399, 0.7505, 0.4419], ["O", 0.7735, 0.2582, 0.4429], ["O", 0.8516, 0.3837, 0.5157], ["O", 0.0105, 0.1257, 0.7824], ["O", 0.2697, 0.9667, 0.5973], ["O", 0.3221, 0.3202, 0.7426], ["O", 0.5341, 0.8593, 0.6163], ["Ti", 0.714, 0.1975, 0.8225], ["Ti", 0.3834, 0.3422, 0.6833], ["O", 0.6785, 0.5567, 0.442], ["O", 0.1532, 0.539, 0.9772], ["O", 0.5558, 0.3274, 0.6636], ["O", 0.0662, 0.8992, 0.678], ["Ti", 0.5623, 0.6918, 0.4931], ["Ti", 0.8495, 0.7902, 0.5928], ["Ti", 0.1199, 0.0246, 0.5533], ["O", 0.7149, 0.3076, 0.7333], ["O", 0.3516, 0.9471, 0.977], ["O", 0.3395, 0.837, 0.6723], ["O", 0.1568, 0.5607, 0.5188], ["Ti", 0.6302, 0.0144, 0.6145], ["O", 0.3997, 0.0447, 0.7528], ["O", 0.8733, 0.5704, 0.7234], ["O", 0.1529, 0.8742, 0.5225], ["O", 0.6405, 0.5578, 0.7731], ["O", 0.7152, 0.8209, 0.4829], ["O", 0.7071, 0.1706, 0.5329], ["O", 0.6378, 0.0501, 0.4658], ["O", 0.0265, 0.2416, 0.8731], ["O", 0.9142, 0.8471, 0.7494], ["O", 0.5161, 0.8313, 0.4431]]}, "structure_after_r2scan": {"lattice_angstrom": [[8.708, 4.354, 0.0], [-4.354, 8.708, 0.0], [0.0, 0.0, 31.218]], "sites_fractional": [["Si", 0.0147, 0.0066, 0.4187], ["Si", 0.2966, 0.095, 0.4134], ["Si", 0.1835, 0.3844, 0.4179], ["Si", 0.5238, 0.5142, 0.4192], ["Si", 0.3826, 0.7909, 0.414], ["Si", 0.6684, 0.8979, 0.4299], ["Si", 0.6119, 0.193, 0.4301], ["Si", 0.9019, 0.3007, 0.4135], ["Si", 0.8184, 0.6073, 0.4141], ["Si", 0.1002, 0.6979, 0.4157], ["C", 0.248, 0.2478, 0.3816], ["C", 0.3481, 0.9461, 0.3813], ["C", 0.4513, 0.6473, 0.3818], ["C", 0.5507, 0.3497, 0.3886], ["C", 0.6458, 0.0478, 0.3869], ["C", 0.7498, 0.7588, 0.3859], ["C", 0.8538, 0.4524, 0.3811], ["C", 0.9512, 0.1466, 0.3824], ["C", 0.0488, 0.8515, 0.3839], ["C", 0.1539, 0.5444, 0.3842], ["Si", 0.0989, 0.1986, 0.3472], ["Si", 0.1975, 0.8995, 0.3475], ["Si", 0.302, 0.5962, 0.3482], ["Si", 0.4034, 0.3018, 0.3502], ["Si", 0.5026, 0.0004, 0.3492], ["Si", 0.6027, 0.703, 0.3488], ["Si", 0.698, 0.3996, 0.3495], ["Si", 0.7952, 0.096, 0.3503], ["Si", 0.8969, 0.8045, 0.3495], ["Si", 0.0027, 0.4995, 0.3475], ["C", 0.15, 0.05, 0.3138], ["C", 0.45, 0.15, 0.3138], ["C", 0.35, 0.45, 0.3138], ["C", 0.65, 0.55, 0.3138], ["C", 0.55, 0.85, 0.3138], ["C", 0.85, 0.95, 0.3138], ["C", 0.75, 0.25, 0.3138], ["C", 0.05, 0.35, 0.3138], ["C", 0.95, 0.65, 0.3138], ["C", 0.25, 0.75, 0.3138], ["Si", 0.0, 0.0, 0.2789], ["Si", 0.3, 0.1, 0.2789], ["Si", 0.2, 0.4, 0.2789], ["Si", 0.5, 0.5, 0.2789], ["Si", 0.4, 0.8, 0.2789], ["Si", 0.7, 0.9, 0.2789], ["Si", 0.6, 0.2, 0.2789], ["Si", 0.9, 0.3, 0.2789], ["Si", 0.8, 0.6, 0.2789], ["Si", 0.1, 0.7, 0.2789], ["C", 0.25, 0.25, 0.2441], ["C", 0.35, 0.95, 0.2441], ["C", 0.45, 0.65, 0.2441], ["C", 0.55, 0.35, 0.2441], ["C", 0.65, 0.05, 0.2441], ["C", 0.75, 0.75, 0.2441], ["C", 0.85, 0.45, 0.2441], ["C", 0.95, 0.15, 0.2441], ["C", 0.05, 0.85, 0.2441], ["C", 0.15, 0.55, 0.2441], ["Si", 0.1, 0.2, 0.2092], ["Si", 0.2, 0.9, 0.2092], ["Si", 0.3, 0.6, 0.2092], ["Si", 0.4, 0.3, 0.2092], ["Si", 0.5, 1.0, 0.2092], ["Si", 0.6, 0.7, 0.2092], ["Si", 0.7, 0.4, 0.2092], ["Si", 0.8, 0.1, 0.2092], ["Si", 0.9, 0.8, 0.2092], ["Si", 1.0, 0.5, 0.2092], ["C", 0.15, 0.05, 0.1743], ["C", 0.45, 0.15, 0.1743], ["C", 0.35, 0.45, 0.1743], ["C", 0.65, 0.55, 0.1743], ["C", 0.55, 0.85, 0.1743], ["C", 0.85, 0.95, 0.1743], ["C", 0.75, 0.25, 0.1743], ["C", 0.05, 0.35, 0.1743], ["C", 0.95, 0.65, 0.1743], ["C", 0.25, 0.75, 0.1743], ["Si", 0.0, 0.0, 0.1395], ["Si", 0.3, 0.1, 0.1395], ["Si", 0.2, 0.4, 0.1395], ["Si", 0.5, 0.5, 0.1395], ["Si", 0.4, 0.8, 0.1395], ["Si", 0.7, 0.9, 0.1395], ["Si", 0.6, 0.2, 0.1395], ["Si", 0.9, 0.3, 0.1395], ["Si", 0.8, 0.6, 0.1395], ["Si", 0.1, 0.7, 0.1395], ["C", 0.25, 0.25, 0.1046], ["C", 0.35, 0.95, 0.1046], ["C", 0.45, 0.65, 0.1046], ["C", 0.55, 0.35, 0.1046], ["C", 0.65, 0.05, 0.1046], ["C", 0.75, 0.75, 0.1046], ["C", 0.85, 0.45, 0.1046], ["C", 0.95, 0.15, 0.1046], ["C", 0.05, 0.85, 0.1046], ["C", 0.15, 0.55, 0.1046], ["Si", 0.0965, 0.1967, 0.0682], ["Si", 0.2007, 0.897, 0.0698], ["Si", 0.3018, 0.5973, 0.0704], ["Si", 0.4002, 0.2991, 0.0699], ["Si", 0.4997, 0.0013, 0.0699], ["Si", 0.5981, 0.7033, 0.0704], ["Si", 0.6986, 0.4039, 0.0701], ["Si", 0.8036, 0.1036, 0.0682], ["Si", 0.9015, 0.8025, 0.0702], ["Si", 0.9987, 0.4991, 0.0705], ["C", 0.149, 0.0434, 0.0332], ["C", 0.45, 0.1504, 0.0346], ["C", 0.3501, 0.4476, 0.0351], ["C", 0.6468, 0.5559, 0.036], ["C", 0.5499, 0.853, 0.0351], ["C", 0.8562, 0.9529, 0.0324], ["C", 0.75, 0.2577, 0.0339], ["C", 0.0446, 0.349, 0.0332], ["C", 0.95, 0.6506, 0.0373], ["C", 0.253, 0.7448, 0.0359], ["Si", 0.0159, 0.9649, 0.9961], ["Si", 0.3009, 0.0959, 0.0009], ["Si", 0.2011, 0.3926, 0.0016], ["Si", 0.4996, 0.5022, 0.0015], ["Si", 0.4004, 0.7985, 0.0015], ["Si", 0.6988, 0.9086, 0.0015], ["Si", 0.5993, 0.2051, 0.001], ["Si", 0.8843, 0.3382, 0.9986], ["Si", 0.7941, 0.6214, 0.0038], ["Si", 0.1055, 0.68, 0.0036], ["O", 0.4741, 0.3365, 0.545], ["O", 0.5682, 0.2926, 0.4759], ["Ti", 0.9399, 0.0183, 0.7592], ["Ti", 0.2799, 0.695, 0.5449], ["O", 0.4573, 0.7299, 0.533], ["Ti", 0.5376, 0.3326, 0.5988], ["O", 0.2487, 0.2449, 0.9771], ["O", 0.4252, 0.5359, 0.7074], ["O", 0.9963, 0.6566, 0.6567], ["O", 0.9175, 0.098, 0.7045], ["O", 0.5431, 0.81, 0.727], ["O", 0.9707, 0.6513, 0.5614], ["O", 0.8327, 0.8835, 0.6461], ["O", 0.9595, 0.6482, 0.4418], ["Ti", 0.0393, 0.7211, 0.715], ["O", 0.0141, 0.035, 0.9488], ["O", 0.1434, 0.1177, 0.6433], ["O", 0.2716, 0.1437, 0.5221], ["O", 0.4213, 0.6133, 0.7864], ["O", 0.8404, 0.4874, 0.9771], ["O", 0.0594, 0.8131, 0.9764], ["Ti", 0.5544, 0.6351, 0.7428], ["O", 0.6782, 0.6024, 0.6896], ["Ti", 0.3819, 0.2668, 0.4942], ["Ti", 0.3333, 0.1219, 0.6378], ["O", 0.4557, 0.5599, 0.4654], ["O", 0.2681, 0.7015, 0.6046], ["O", 0.7684, 0.6261, 0.6154], ["Ti", 0.9553, 0.1614, 0.9115], ["O", 0.1635, 0.4296, 0.7952], ["Ti", 0.2936, 0.5154, 0.7614], ["O", 0.5081, 0.5211, 0.6132], ["O", 0.6719, 0.5425, 0.524], ["O", 0.5962, 0.2536, 0.8228], ["O", 0.717, 0.3416, 0.582], ["Ti", 0.8947, 0.2299, 0.5692], ["Ti", 0.8542, 0.5446, 0.6671], ["O", 0.8134, 0.1191, 0.8756], ["O", 0.2995, 0.1985, 0.8275], ["O", 0.2824, 0.3762, 0.46], ["Ti", 0.7956, 0.9914, 0.5052], ["O", 0.1929, 0.6482, 0.7327], ["Ti", 0.4427, 0.2064, 0.7926], ["Ti", 0.1252, 0.265, 0.8221], ["O", 0.0281, 0.3565, 0.5857], ["O", 0.5497, 0.354, 0.9771], ["Ti", 0.598, 0.6562, 0.6372], ["O", 0.0368, 0.3462, 0.4408], ["Ti", 0.9852, 0.0153, 0.6525], ["O", 0.9922, 0.0885, 0.5438], ["O", 0.7775, 0.898, 0.565], ["O", 0.9213, 0.9827, 0.4612], ["Ti", 0.2242, 0.8541, 0.6325], ["Ti", 0.7721, 0.2278, 0.6846], ["Ti", 0.8279, 0.4493, 0.767], ["O", 0.651, 0.0526, 0.6816], ["Ti", 0.0261, 0.4848, 0.5442], ["O", 0.6507, 0.0563, 0.9771], ["Ti", 0.4958, 0.9854, 0.7101], ["O", 0.45, 0.6503, 0.9772], ["O", 0.7468, 0.7623, 0.9772], ["O", 0.3538, 0.316, 0.6345], ["O", 0.3966, 0.1595, 0.6935], ["O", 0.7835, 0.0518, 0.7868], ["O", 0.5317, 0.1253, 0.6087], ["O", 0.0514, 0.8988, 0.6013], ["O", 0.4225, 0.1385, 0.4454], ["O", 0.1611, 0.052, 0.4408], ["Ti", 0.6922, 0.3595, 0.5186], ["O", 0.8892, 0.2639, 0.9526], ["O", 0.8409, 0.131, 0.6227], ["O", 0.8875, 0.3423, 0.8128], ["O", 0.8806, 0.3625, 0.6628], ["O", 0.2423, 0.7461, 0.4406], ["O", 0.7737, 0.2576, 0.4426], ["O", 0.8897, 0.3737, 0.5193], ["O", 0.0607, 0.1205, 0.7887], ["O", 0.2944, 0.9843, 0.5924], ["O", 0.391, 0.336, 0.7517], ["O", 0.5695, 0.8395, 0.6237], ["Ti", 0.7697, 0.1933, 0.825], ["Ti", 0.4367, 0.3493, 0.688], ["O", 0.681, 0.5588, 0.4406], ["O", 0.1526, 0.5384, 0.9772], ["O", 0.6053, 0.324, 0.6668], ["O", 0.0973, 0.8795, 0.6819], ["Ti", 0.583, 0.6741, 0.4931], ["Ti", 0.89, 0.782, 0.596], ["Ti", 0.1677, 0.0102, 0.5465], ["O", 0.753, 0.3058, 0.7376], ["O", 0.3508, 0.9468, 0.9771], ["O", 0.3597, 0.9299, 0.6687], ["O", 0.2024, 0.5327, 0.5289], ["Ti", 0.6719, 0.9914, 0.6197], ["O", 0.4732, 0.0486, 0.7647], ["O", 0.9239, 0.5552, 0.7274], ["O", 0.1855, 0.8438, 0.5233], ["O", 0.6914, 0.563, 0.7779], ["O", 0.7273, 0.8122, 0.4788], ["O", 0.747, 0.1567, 0.5309], ["O", 0.657, 0.0392, 0.4652], ["O", 0.0765, 0.2533, 0.8778], ["O", 0.9642, 0.8347, 0.7556], ["O", 0.5129, 0.8281, 0.4447]]}, "definitions": "The barrier for holes is the channel's valence edge less the insulator's, and that for electrons is the insulator's conduction edge less the channel's. By our own rule, the glass's valence edge passes over one filled level for every 20 anions, which in oxides usually puts it 0.2 to 0.7 eV under the highest, and with nitrogen can put it further. Its conduction edge passes over up to as many empty levels that are spread over fewer than ten atoms.", "run_times": ["r²SCAN and HSE06 on the channel's crystal in our DFT code (8 atoms): 9 s on 16 vCPUs (AMD EPYC).", "melt, quench and vibrations of the glass with PET-MAD, 6 runs (105 atoms): 1,273 to 3,228 s each on 4 vCPUs (AMD EPYC, Intel Xeon).", "r²SCAN relaxation of the glass in our DFT code, 6 runs (105 atoms): 143 to 1,404 s each on 16 vCPUs (AMD EPYC, Intel Xeon).", "levels of the glass in our DFT code, once with HSE06 and twice with dielectric-dependent PBE0, 6 runs (105 atoms): 282 to 732 s each on 16 vCPUs (AMD EPYC).", "melt and quench of the insulator on the channel with PET-MAD, 10 runs (234 atoms): 1,028 to 2,105 s each on 16 vCPUs (AMD EPYC, Intel Xeon).", "r²SCAN relaxation of the stack in our DFT code, 10 runs (234 atoms): 140 to 451 s each on 16 vCPUs (Intel Xeon)."]}